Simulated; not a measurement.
{"formula": "RbF", "space_group": "Fm-3m", "property": "the optical frequencies, with the atoms that move in each", "method": {"name": "lattice dynamics at Γ, starting from the crystal as relaxed in PBE", "program": "our DFT code", "run_in": "PBE", "as_run": ["Our DFT code calculated the vibrations at Γ by perturbation theory in PBE, for the relaxed crystal."], "in_general": "The harmonic frequencies at the zone centre of the primitive cell are calculated in the ground state's own method and magnetic order, for a metal or an insulator. They leave out the longitudinal shift, anharmonicity and the rest of the zone, so they can't show that a crystal is stable. Against 15 or more crystals' measurements, r²SCAN's and HSE06's highest frequency was typically 2 or 3% off, more if soft. Our DFT code gives the force constants, or VASP the forces on displaced atoms, from which our own scripts take them. The scripts impose the crystal's symmetry and the acoustic sum rule, and find the modes."}, "notes": ["Our DFT code calculated the vibrations at Γ by perturbation theory in PBE, for the relaxed crystal."], "values": {"lowest_optical_vibration_at_Γ_in_cm⁻¹": 132, "highest_vibration_at_Γ_without_the_longitudinal_shift_in_cm⁻¹": 132}, "structure": {"cell": {"a": 5.744}, "sites": [["Rb", "4a", 0, 0, 0], ["F", "4b", 0.5, 0.5, 0.5]], "relaxed_in": "PBE", "starting_structure": "a measured one from the Crystallography Open Database"}, "notes_on_the_results": {"notes": ["Optical vibrations at Γ in cm⁻¹: 132 (×3). Its kinetic energy is 82% F and 18% Rb. In a polar crystal these are the transverse frequencies.", "Each element's frequency in cm⁻¹, if one of its atoms moved in every primitive cell, all in step, with the other atoms held, as a root mean square over sites and directions: Rb 56 and F 119. The root mean square of all the frequencies at Γ, with the three acoustic ones as zero, is 93 cm⁻¹."]}, "run_times": {"this_calculation": ["Our DFT code, PBE DFPT Γ-point phonons with their ground state (2 atoms, 6×6×6 k-mesh): 2 s on 4 vCPUs (Intel Xeon)."]}}